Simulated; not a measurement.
{"material": "Hf₃Rh₅ on AlP(001)", "family": "metallic compounds on III–V and II–VI semiconductors", "design": {"semiconductor": "AlP", "face": "(001)", "contact": "Hf3Rh5"}, "name": "Hf₃Rh₅ on AlP(001)", "semiconductor": "AlP", "semiconductor_face": "(001)", "contact": "Hf3Rh5", "contact_structure": "relaxed from COD 1523697", "contact_space_group": "Pbam", "spin": "none, so any magnetic order is left out", "terminating_element": null, "segregated_element": null, "method": "Periodic cells of alternating semiconductor and contact, each with two interfaces and its own orientation of the contact, which takes the strain. The learned potential PET-MAD chose each cell's endings and arrangement. Our DFT code then relaxed all but the semiconductor's middle in r²SCAN (PAW, 480 eV). A barrier joins r²SCAN's Fermi level to the bulk's HSE06 band edges through the electrostatic potential in that middle, with spin–orbit coupling in the valence edge. It and the interface energy are means of the cell's two interfaces. The interface energy is against the bulk semiconductor and the strained contact, whose strain energy is the learned potential's, at the chemical potentials given, which are in the middle of any range that is left free, and against the pure element for any added atoms. That with no reservoir has each cell at the potentials that favour it least, of those that the two crystals allow. A relaxation has settled once its forces are under 0.12 eV/Å and the next step promises under 0.03 eV, or once they are under 0.35 eV/Å and two steps have gained under 0.03 eV.", "check_against_measurements": {"summary": "This method failed its comparison with measurements on such contacts. Against 47 published barriers of cleanly laid contacts on III–V crystals, nearly all pure metals and two on an antimony-covered face, it was 0.30 eV off (root mean square), and 0.19 eV too low on average. The difference between two contacts on one crystal was 0.22 eV off, which is worse than the 0.17 eV of predicting none, though the difference between two semiconductors under one metal did beat that. These compounds, the ordered alloys and interface energies are unchecked. So these values are this method's, and aren't known to be a real contact's.", "properties": {}}, "notes": ["every interface is clean and at 0 K; the search lets the outer 3 to 4 Å of each crystal mix, which for a reactive metal can take up most or all of the contact, as that may be only 11 Å thick", "the search is short and can miss the lowest arrangement, and the barriers have no image lowering or band bending", "the k-mesh is shifted to leave out the zone's centre, so states at a band's very edge aren't sampled; a negative barrier means that the Fermi level lies in the band, and its size is rough", "VASP supplied the band edges' small steps from the k-mesh to the true extrema, and the spin–orbit shift"], "caution": "Some of these results are doubtful; see the notes after them.", "electron_barrier_eV": 0.71, "hole_barrier_eV": 1.55, "hse06_band_gap_eV": 2.26, "interface_energy_J_per_m2": 0.9, "interface_energy_with_no_reservoir_J_per_m2": 1.29, "values_are": "means over the cells", "cells_without_a_result": 0, "barrier_standard_error_eV": 0.13, "barrier_standard_error_is": "from these cells' scatter", "chemical_potentials_against_the_elements_eV": {"Al": -0.75, "P": -0.75, "Hf": -1.26, "Rh": -0.76}, "cells": [{"contact_face": "(010)", "contact_strains_percent": [-1.9, -3.8], "area_angstrom2": 89.8, "formula": "Al52Hf23P54Rh45", "electron_barrier_eV": 0.97, "hole_barrier_eV": 1.29, "interface_energy_J_per_m2": 0.78, "rough_electron_barriers_at_the_semiconductors_upper_and_lower_faces_from_the_field_in_its_middle_eV": [1.05, 0.89], "k_mesh": [6, 2, 1], "largest_force_eV_per_angstrom": 0.161, "relaxation_settled": true, "thickest_mixed_layer_angstrom": 2.4, "contact_atoms": 68, "contact_atoms_over_3.6_angstrom_from_the_semiconductors": 29, "structure_from_the_learned_potential": {"lattice_angstrom": [[3.869, 3.869, 0.0], [-11.608, 11.608, 0.0], [7.148, -4.072, 35.708]], "species": ["Hf", "Hf", "Hf", "Hf", "Rh", "Rh", "Rh", "Rh", "Al", "Rh", "Rh", "Rh", "Hf", "Rh", "Hf", "Hf", "P", "Al", "Rh", "Rh", "Al", "Al", "Rh", "Rh", "P", "P", "P", "P", "P", "Al", "Al", "Al", "Al", "Al", "Al", "P", "P", "P", "P", "P", "P", "Al", "Al", "Al", "Al", "Al", "Al", "P", "P", "P", "P", "P", "P", "Al", "Al", "Al", "Al", "Al", "Al", "P", "P", "P", "P", "P", "P", "Al", "Al", "Al", "Al", "Al", "Al", "P", "P", "P", "P", "P", "P", "Al", "Al", "Al", "Al", "Al", "Al", "P", "P", "P", "P", "P", "P", "Al", "Al", "Al", "Al", "Al", "Al", "P", "P", "P", "P", "P", "P", "Al", "Al", "Al", "Al", "Al", "Al", "P", "P", "P", "P", "P", "P", "Al", "Al", "Al", "Al", "Al", "Al", "P", "P", "Rh", "P", "P", "Rh", "Rh", "Rh", "Rh", "P", "P", "Hf", "Hf", "Hf", "Hf", "Rh", "Rh", "Rh", "Rh", "Rh", "Rh", "Rh", "Rh", "Hf", "Hf", "Hf", "Rh", "Hf", "Rh", "Rh", "Rh", "Hf", "Hf", "Hf", "Hf", "Rh", "Rh", "Rh", "Rh", "Rh", "Rh", "Rh", "Rh", "Hf", "Hf", "Hf", "Hf", "Rh", "Rh", "Rh", "Rh", "Rh", "Rh", "Rh", "Rh"], "cartesian_positions_angstrom": [[-0.56, 1.894, -14.628], [-9.192, 10.503, -14.502], [-3.414, 4.686, -14.372], [-6.374, 7.685, -14.333], [1.325, 3.868, -14.194], [-1.451, 6.615, -13.999], [-4.434, 9.551, -13.957], [-7.372, 12.518, -14.079], [-5.314, 11.719, -13.071], [-1.148, 3.945, -13.046], [-10.12, 12.639, -13.08], [-7.115, 9.97, -12.784], [-8.244, 14.644, -12.794], [-4.126, 6.75, -12.574], [-2.32, 8.769, -12.521], [1.457, 5.556, -11.996], [0.496, 2.868, -11.883], [-5.199, 8.799, -11.709], [-7.266, 7.45, -11.68], [-3.836, 4.04, -11.676], [-1.772, 5.828, -11.684], [-8.135, 11.972, -11.672], [-9.692, 9.93, -11.645], [-0.084, 1.038, -10.694], [-7.576, 9.447, -10.503], [-3.878, 5.897, -10.318], [-7.846, 14.031, -10.202], [-3.732, 9.638, -10.116], [-0.009, 6.183, -10.033], [-9.682, 9.731, -9.009], [1.643, 1.886, -9.009], [-1.682, 1.789, -8.97], [-5.774, 9.708, -8.882], [-1.967, 5.848, -8.783], [-5.709, 5.807, -8.776], [-5.813, 11.675, -7.594], [-1.903, 3.807, -7.589], [-9.64, 11.607, -7.57], [1.868, 3.796, -7.54], [-5.801, 7.781, -7.497], [-1.922, 7.758, -7.424], [-3.891, 11.615, -6.162], [-7.738, 11.625, -6.17], [-3.809, 3.85, -6.148], [-3.878, 7.753, -6.115], [-0.012, -0.024, -6.198], [-0.015, 3.872, -6.149], [-7.738, 9.673, -4.788], [-7.738, 13.542, -4.788], [-3.869, 5.804, -4.788], [-3.869, 9.673, -4.788], [0.0, 1.935, -4.788], [0.0, 5.804, -4.788], [-1.935, 9.673, -3.42], [-5.804, 9.673, -3.42], [1.935, 5.804, -3.42], [-1.935, 5.804, -3.42], [-5.804, 13.542, -3.42], [-9.673, 13.542, -3.42], [-5.804, 7.738, -2.052], [-5.804, 11.608, -2.052], [-1.935, 3.869, -2.052], [-1.935, 7.738, -2.052], [-9.673, 11.608, -2.052], [1.935, 3.869, -2.052], [-3.869, 3.869, -0.684], [-3.869, 7.738, -0.684], [0.0, 0.0, -0.684], [0.0, 3.869, -0.684], [-7.738, 7.738, -0.684], [-7.738, 11.608, -0.684], [-3.869, 5.804, 0.684], [-3.869, 9.673, 0.684], [0.0, 1.935, 0.684], [0.0, 5.804, 0.684], [-7.738, 9.673, 0.684], [-7.738, 13.542, 0.684], [1.935, 5.804, 2.052], [-1.935, 5.804, 2.052], [-5.804, 13.542, 2.052], [1.935, 1.935, 2.052], [-5.804, 5.804, 2.052], [-5.804, 9.673, 2.052], [-1.935, 3.869, 3.42], [-1.935, 7.738, 3.42], [-9.673, 11.608, 3.42], [1.935, 3.869, 3.42], [-5.804, 7.738, 3.42], [-5.804, 11.608, 3.42], [0.0, 0.0, 4.788], [0.0, 3.869, 4.788], [-7.738, 7.738, 4.788], [-7.738, 11.608, 4.788], [-3.869, 3.869, 4.788], [-3.869, 7.738, 4.788], [0.031, 1.943, 6.179], [0.034, 5.795, 6.124], [-7.762, 9.678, 6.184], [-7.744, 13.537, 6.16], [-3.867, 5.795, 6.163], [-3.911, 9.682, 6.15], [-1.973, 9.639, 7.491], [-1.881, 5.735, 7.49], [-1.925, 1.962, 7.528], [-5.823, 9.714, 7.553], [-9.71, 9.685, 7.55], [-9.642, 13.566, 7.576], [-1.876, 7.666, 8.801], [-5.845, 7.73, 8.845], [2.027, 3.931, 8.906], [-1.896, 3.86, 8.95], [-9.702, 11.589, 8.95], [-5.871, 11.656, 9.003], [-3.833, 7.479, 10.1], [-7.738, 7.774, 10.284], [0.103, 3.77, 10.29], [-3.869, 4.14, 10.302], [-7.825, 11.612, 10.374], [0.038, 0.335, 10.435], [-3.617, 9.508, 11.28], [0.005, 5.9, 11.516], [-5.05, 5.935, 11.669], [-8.684, 13.753, 11.76], [-7.444, 9.504, 12.057], [0.627, 2.123, 12.135], [-2.21, 5.374, 12.368], [-8.292, 11.614, 12.775], [-5.344, 8.768, 12.973], [-0.841, 3.598, 12.92], [-3.667, 6.929, 13.104], [2.075, 4.807, 13.003], [-0.82, 7.76, 13.261], [-6.37, 13.584, 13.179], [-3.613, 10.838, 13.432], [-8.896, 14.034, 14.164], [-7.932, 9.33, 14.45], [-10.842, 12.058, 14.333], [-0.287, 5.321, 14.448], [-6.038, 11.247, 14.479], [-2.33, 3.37, 14.557], [-5.165, 6.388, 14.669], [-3.146, 8.408, 14.69], [0.273, 2.819, 15.428], [-8.545, 11.722, 15.593], [-2.695, 5.798, 15.671], [2.214, 4.822, 15.67], [-5.631, 8.839, 15.745], [-6.551, 13.698, 15.852], [-0.725, 7.804, 16.058], [-3.651, 10.828, 16.15], [-5.88, 11.627, 17.272], [-8.704, 14.431, 17.237], [0.153, 5.547, 17.208], [-2.882, 8.551, 17.377], [-7.8, 9.673, 17.3], [-10.656, 12.487, 17.201], [-1.812, 3.62, 17.237], [-4.8, 6.622, 17.349], [-5.073, 9.42, 18.438], [-8.046, 12.308, 18.572], [0.794, 3.454, 18.607], [-2.036, 6.329, 18.431], [-6.911, 7.543, 18.86], [-9.895, 10.473, 18.996], [-1.047, 1.587, 19.021], [-3.923, 4.499, 18.884], [-5.494, 11.9, 19.949], [-8.378, 14.698, 20.199], [0.382, 5.974, 20.05], [-2.466, 8.977, 19.935], [-7.429, 9.914, 20.096], [-10.317, 12.788, 20.356], [-1.576, 4.033, 20.105], [-4.422, 7.034, 20.14]]}, "structure_relaxed_in_r2scan": {"lattice_angstrom": [[3.869, 3.869, 0.0], [-11.608, 11.608, 0.0], [7.158, -4.04, 35.665]], "species": ["Hf", "Hf", "Hf", "Hf", "Rh", "Rh", "Rh", "Rh", "Al", "Rh", "Rh", "Rh", "Hf", "Rh", "Hf", "Hf", "P", "Al", "Rh", "Rh", "Al", "Al", "Rh", "Rh", "P", "P", "P", "P", "P", "Al", "Al", "Al", "Al", "Al", "Al", "P", "P", "P", "P", "P", "P", "Al", "Al", "Al", "Al", "Al", "Al", "P", "P", "P", "P", "P", "P", "Al", "Al", "Al", "Al", "Al", "Al", "P", "P", "P", "P", "P", "P", "Al", "Al", "Al", "Al", "Al", "Al", "P", "P", "P", "P", "P", "P", "Al", "Al", "Al", "Al", "Al", "Al", "P", "P", "P", "P", "P", "P", "Al", "Al", "Al", "Al", "Al", "Al", "P", "P", "P", "P", "P", "P", "Al", "Al", "Al", "Al", "Al", "Al", "P", "P", "P", "P", "P", "P", "Al", "Al", "Al", "Al", "Al", "Al", "P", "P", "Rh", "P", "P", "Rh", "Rh", "Rh", "Rh", "P", "P", "Hf", "Hf", "Hf", "Hf", "Rh", "Rh", "Rh", "Rh", "Rh", "Rh", "Rh", "Rh", "Hf", "Hf", "Hf", "Rh", "Hf", "Rh", "Rh", "Rh", "Hf", "Hf", "Hf", "Hf", "Rh", "Rh", "Rh", "Rh", "Rh", "Rh", "Rh", "Rh", "Hf", "Hf", "Hf", "Hf", "Rh", "Rh", "Rh", "Rh", "Rh", "Rh", "Rh", "Rh"], "cartesian_positions_angstrom": [[-0.548, 1.851, -14.571], [-9.188, 10.441, -14.47], [-3.367, 4.612, -14.394], [-6.368, 7.642, -14.305], [1.352, 3.824, -14.22], [-1.448, 6.564, -14.035], [-4.429, 9.515, -13.935], [-7.386, 12.44, -14.096], [-5.332, 11.67, -13.074], [-1.081, 3.978, -13.03], [-10.144, 12.548, -13.037], [-7.098, 9.918, -12.749], [-8.284, 14.564, -12.775], [-4.072, 6.681, -12.633], [-2.293, 8.734, -12.518], [1.462, 5.508, -11.986], [0.555, 2.861, -11.924], [-5.191, 8.65, -11.697], [-7.317, 7.414, -11.65], [-3.8, 4.023, -11.682], [-1.734, 5.847, -11.692], [-8.108, 11.925, -11.662], [-9.65, 9.882, -11.554], [-0.048, 1.048, -10.715], [-7.562, 9.381, -10.474], [-3.86, 5.902, -10.346], [-7.88, 14.051, -10.204], [-3.732, 9.568, -10.113], [0.019, 6.168, -10.014], [-9.716, 9.735, -8.992], [1.616, 1.916, -8.975], [-1.625, 1.827, -8.965], [-5.766, 9.697, -8.868], [-1.957, 5.855, -8.783], [-5.698, 5.786, -8.791], [-5.819, 11.67, -7.59], [-1.893, 3.82, -7.58], [-9.657, 11.615, -7.563], [1.875, 3.826, -7.538], [-5.802, 7.762, -7.502], [-1.913, 7.756, -7.417], [-3.892, 11.614, -6.166], [-7.745, 11.623, -6.171], [-3.8, 3.849, -6.148], [-3.879, 7.75, -6.12], [-0.019, -0.024, -6.194], [-0.006, 3.882, -6.148], [-7.738, 9.673, -4.788], [-7.738, 13.542, -4.788], [-3.869, 5.804, -4.788], [-3.869, 9.673, -4.788], [0.0, 1.935, -4.788], [0.0, 5.804, -4.788], [-1.935, 9.673, -3.42], [-5.804, 9.673, -3.42], [1.935, 5.804, -3.42], [-1.935, 5.804, -3.42], [-5.804, 13.542, -3.42], [-9.673, 13.542, -3.42], [-5.804, 7.738, -2.052], [-5.804, 11.608, -2.052], [-1.935, 3.869, -2.052], [-1.935, 7.738, -2.052], [-9.673, 11.608, -2.052], [1.935, 3.869, -2.052], [-3.869, 3.869, -0.684], [-3.869, 7.738, -0.684], [0.0, 0.0, -0.684], [0.0, 3.869, -0.684], [-7.738, 7.738, -0.684], [-7.738, 11.608, -0.684], [-3.869, 5.804, 0.684], [-3.869, 9.673, 0.684], [0.0, 1.935, 0.684], [0.0, 5.804, 0.684], [-7.738, 9.673, 0.684], [-7.738, 13.542, 0.684], [1.935, 5.804, 2.052], [-1.935, 5.804, 2.052], [-5.804, 13.542, 2.052], [1.935, 1.935, 2.052], [-5.804, 5.804, 2.052], [-5.804, 9.673, 2.052], [-1.935, 3.869, 3.42], [-1.935, 7.738, 3.42], [-9.673, 11.608, 3.42], [1.935, 3.869, 3.42], [-5.804, 7.738, 3.42], [-5.804, 11.608, 3.42], [0.0, 0.0, 4.788], [0.0, 3.869, 4.788], [-7.738, 7.738, 4.788], [-7.738, 11.608, 4.788], [-3.869, 3.869, 4.788], [-3.869, 7.738, 4.788], [0.019, 1.943, 6.179], [0.024, 5.792, 6.125], [-7.77, 9.683, 6.178], [-7.757, 13.54, 6.162], [-3.87, 5.794, 6.162], [-3.906, 9.682, 6.148], [-1.974, 9.633, 7.498], [-1.889, 5.728, 7.493], [-1.942, 1.956, 7.528], [-5.827, 9.725, 7.538], [-9.72, 9.694, 7.546], [-9.657, 13.571, 7.58], [-1.87, 7.655, 8.803], [-5.85, 7.747, 8.816], [1.996, 3.932, 8.92], [-1.924, 3.85, 8.954], [-9.707, 11.596, 8.964], [-5.886, 11.665, 8.989], [-3.847, 7.508, 10.07], [-7.743, 7.798, 10.238], [0.063, 3.762, 10.3], [-3.897, 4.168, 10.326], [-7.823, 11.611, 10.373], [0.026, 0.304, 10.41], [-3.622, 9.543, 11.214], [0.008, 5.865, 11.583], [-5.044, 5.999, 11.666], [-8.617, 13.714, 11.726], [-7.438, 9.492, 12.026], [0.676, 2.115, 12.137], [-2.255, 5.38, 12.331], [-8.244, 11.576, 12.797], [-5.375, 8.78, 12.997], [-0.838, 3.571, 12.844], [-3.632, 6.958, 13.087], [2.158, 4.77, 12.953], [-0.812, 7.825, 13.256], [-6.33, 13.55, 13.205], [-3.602, 10.823, 13.378], [-8.85, 14.039, 14.118], [-7.893, 9.322, 14.441], [-10.758, 12.058, 14.326], [-0.226, 5.32, 14.263], [-5.984, 11.234, 14.514], [-2.304, 3.418, 14.498], [-5.138, 6.394, 14.623], [-3.119, 8.413, 14.676], [0.269, 2.814, 15.401], [-8.506, 11.71, 15.611], [-2.653, 5.8, 15.648], [2.232, 4.802, 15.607], [-5.597, 8.814, 15.75], [-6.559, 13.698, 15.918], [-0.686, 7.773, 16.027], [-3.598, 10.801, 16.124], [-5.812, 11.592, 17.268], [-8.737, 14.434, 17.254], [0.187, 5.54, 17.135], [-2.856, 8.51, 17.386], [-7.752, 9.659, 17.258], [-10.651, 12.49, 17.196], [-1.791, 3.626, 17.197], [-4.755, 6.589, 17.307], [-5.044, 9.37, 18.449], [-7.998, 12.309, 18.513], [0.781, 3.49, 18.603], [-1.989, 6.283, 18.439], [-6.857, 7.497, 18.822], [-9.858, 10.465, 18.935], [-1.036, 1.589, 19.002], [-3.921, 4.478, 18.855], [-5.44, 11.875, 19.898], [-8.347, 14.705, 20.135], [0.39, 5.944, 20.019], [-2.468, 8.927, 19.918], [-7.387, 9.885, 20.058], [-10.265, 12.792, 20.343], [-1.577, 4.005, 20.088], [-4.411, 6.998, 20.138]]}}, {"contact_face": "(010)", "contact_strains_percent": [2.6, -1.9], "area_angstrom2": 119.8, "formula": "Al64Hf49P64Rh84", "electron_barrier_eV": 0.55, "hole_barrier_eV": 1.71, "interface_energy_J_per_m2": 0.99, "rough_electron_barriers_at_the_semiconductors_upper_and_lower_faces_from_the_field_in_its_middle_eV": [0.64, 0.46], "depth_of_the_deepest_atom_whose_bonding_differs_from_the_bulks_angstrom": 3.9, "k_mesh": [6, 2, 1], "largest_force_eV_per_angstrom": 0.072, "relaxation_settled": true, "thickest_mixed_layer_angstrom": 1.6, "contact_atoms": 133, "contact_atoms_over_3.6_angstrom_from_the_semiconductors": 88, "structure_from_the_learned_potential": {"lattice_angstrom": [[3.869, 3.869, 0.0], [-15.477, 15.477, 0.0], [3.418, -5.269, 39.359]], "species": ["Rh", "Rh", "Rh", "Rh", "Rh", "Rh", "Rh", "Rh", "Rh", "Rh", "Hf", "Hf", "Hf", "Hf", "Hf", "Rh", "Rh", "Rh", "Rh", "Rh", "Hf", "Hf", "Rh", "Hf", "Rh", "Hf", "Rh", "P", "P", "Hf", "Rh", "P", "P", "P", "Rh", "P", "P", "P", "Al", "Al", "Al", "Al", "Al", "Al", "Al", "Al", "P", "P", "P", "P", "P", "P", "P", "P", "Al", "Al", "Al", "Al", "Al", "Al", "Al", "Al", "P", "P", "P", "P", "P", "P", "P", "P", "Al", "Al", "Al", "Al", "Al", "Al", "Al", "Al", "P", "P", "P", "P", "P", "P", "P", "P", "Al", "Al", "Al", "Al", "Al", "Al", "Al", "Al", "P", "P", "P", "P", "P", "P", "P", "P", "Al", "Al", "Al", "Al", "Al", "Al", "Al", "Al", "P", "P", "P", "P", "P", "P", "P", "P", "Al", "Al", "Al", "Al", "Al", "Al", "Al", "Al", "P", "P", "P", "P", "P", "P", "P", "P", "Al", "Al", "Al", "Al", "Al", "Al", "Al", "Al", "P", "P", "P", "P", "P", "P", "P", "P", "Al", "Al", "Rh", "Al", "Al", "Rh", "Rh", "Al", "Rh", "Al", "Al", "Hf", "Hf", "Rh", "Rh", "Hf", "Rh", "Hf", "Rh", "Al", "Rh", "Rh", "Rh", "Rh", "Rh", "Rh", "Hf", "Hf", "Hf", "Hf", "Hf", "Rh", "Rh", "Rh", "Rh", "Rh", "Rh", "Rh", "Rh", "Rh", "Rh", "Hf", "Hf", "Hf", "Hf", "Hf", "Rh", "Rh", "Rh", "Rh", "Rh", "Hf", "Hf", "Hf", "Hf", "Hf", "Rh", "Rh", "Rh", "Rh", "Rh", "Rh", "Rh", "Rh", "Rh", "Rh", "Hf", "Hf", "Hf", "Hf", "Hf", "Rh", "Rh", "Rh", "Rh", "Rh", "Rh", "Rh", "Rh", "Rh", "Rh", "Hf", "Hf", "Hf", "Hf", "Hf", "Rh", "Rh", "Rh", "Rh", "Rh", "Hf", "Hf", "Hf", "Hf", "Hf", "Rh", "Rh", "Rh", "Rh", "Rh", "Rh", "Rh", "Rh", "Rh", "Rh", "Hf", "Hf", "Hf", "Hf", "Hf"], "cartesian_positions_angstrom": [[-0.618, 7.134, -14.373], [-3.767, 10.31, -14.32], [-9.913, 16.469, -14.344], [-6.793, 13.462, -14.235], [-5.631, 8.171, -14.114], [2.613, 4.194, -14.186], [-2.516, 5.071, -14.138], [-8.797, 11.482, -14.158], [0.744, 2.252, -14.132], [-11.863, 14.532, -14.135], [-11.288, 12.118, -13.176], [-5.028, 5.7, -13.137], [-8.133, 8.901, -13.08], [-14.34, 15.189, -13.144], [-1.473, 2.728, -12.89], [0.138, 5.008, -12.709], [-9.377, 14.15, -12.743], [-12.244, 16.963, -12.729], [-5.793, 10.197, -12.453], [-3.563, 8.592, -12.356], [-2.101, 6.502, -12.05], [-7.465, 12.209, -12.015], [-3.602, 3.855, -11.748], [1.682, 3.298, -11.672], [-9.53, 16.631, -11.402], [-11.615, 14.773, -11.367], [-9.78, 10.478, -11.309], [-9.914, 12.755, -10.893], [-8.191, 14.753, -10.73], [-5.79, 7.811, -10.982], [-4.714, 11.868, -10.605], [-0.186, 1.794, -10.498], [-7.317, 9.974, -10.533], [-3.747, 9.707, -10.321], [-14.216, 15.355, -10.577], [-0.026, 5.787, -10.405], [-11.855, 17.382, -10.379], [-3.982, 5.732, -10.341], [-9.774, 17.311, -9.022], [-9.499, 9.77, -9.006], [1.871, 5.796, -8.953], [-1.968, 5.738, -8.976], [-5.645, 9.816, -8.825], [-13.725, 17.348, -8.885], [-1.913, 9.553, -8.796], [-9.377, 13.638, -8.822], [-5.781, 7.752, -7.575], [1.879, 3.855, -7.559], [-13.584, 15.396, -7.551], [-1.959, 3.845, -7.562], [-5.772, 11.741, -7.517], [-9.6, 11.638, -7.527], [-1.932, 7.63, -7.504], [-9.707, 15.514, -7.478], [-7.705, 7.754, -6.149], [-7.712, 11.612, -6.121], [0.01, 7.728, -6.145], [-3.864, 7.732, -6.147], [-0.044, -0.013, -6.166], [-0.03, 3.87, -6.16], [-11.579, 11.622, -6.151], [-11.664, 15.475, -6.136], [-7.738, 9.673, -4.788], [-7.738, 13.542, -4.788], [-3.869, 5.804, -4.788], [-3.869, 9.673, -4.788], [0.0, 1.935, -4.788], [0.0, 5.804, -4.788], [-11.608, 13.542, -4.788], [-11.608, 17.412, -4.788], [-5.804, 5.804, -3.42], [-5.804, 9.673, -3.42], [1.935, 5.804, -3.42], [-1.935, 5.804, -3.42], [-9.673, 17.412, -3.42], [1.935, 1.935, -3.42], [-5.804, 13.542, -3.42], [-9.673, 13.542, -3.42], [-5.804, 7.738, -2.052], [-5.804, 11.608, -2.052], [-1.935, 3.869, -2.052], [-1.935, 7.738, -2.052], [-13.542, 15.477, -2.052], [1.935, 3.869, -2.052], [-9.673, 11.608, -2.052], [-9.673, 15.477, -2.052], [0.0, 7.738, -0.684], [-3.869, 7.738, -0.684], [0.0, 0.0, -0.684], [0.0, 3.869, -0.684], [-11.608, 11.608, -0.684], [-11.608, 15.477, -0.684], [-7.738, 7.738, -0.684], [-7.738, 11.608, -0.684], [-3.869, 5.804, 0.684], [-3.869, 9.673, 0.684], [0.0, 1.935, 0.684], [0.0, 5.804, 0.684], [-11.608, 13.542, 0.684], [-11.608, 17.412, 0.684], [-7.738, 9.673, 0.684], [-7.738, 13.542, 0.684], [1.935, 5.804, 2.052], [-1.935, 5.804, 2.052], [-9.673, 17.412, 2.052], [1.935, 1.935, 2.052], [-5.804, 13.542, 2.052], [-9.673, 13.542, 2.052], [-5.804, 5.804, 2.052], [-5.804, 9.673, 2.052], [-1.935, 3.869, 3.42], [-1.935, 7.738, 3.42], [-13.542, 15.477, 3.42], [1.935, 3.869, 3.42], [-9.673, 11.608, 3.42], [-9.673, 15.477, 3.42], [-5.804, 7.738, 3.42], [-5.804, 11.608, 3.42], [0.0, 0.0, 4.788], [0.0, 3.869, 4.788], [-11.608, 11.608, 4.788], [-11.608, 15.477, 4.788], [-7.738, 7.738, 4.788], [-7.738, 11.608, 4.788], [-3.869, 3.869, 4.788], [-3.869, 7.738, 4.788], [0.021, 1.944, 6.184], [0.035, 5.796, 6.221], [-11.713, 13.553, 6.186], [-11.619, 17.398, 6.148], [-7.763, 9.671, 6.114], [-7.703, 13.551, 6.145], [-3.771, 5.782, 6.211], [-3.948, 9.68, 6.146], [-1.958, 9.645, 7.366], [-9.693, 13.637, 7.379], [-5.774, 13.439, 7.524], [-5.891, 9.844, 7.529], [-13.51, 17.344, 7.55], [-1.882, 1.923, 7.6], [-1.828, 5.713, 7.684], [-13.663, 13.62, 7.637], [-6.068, 7.781, 8.591], [-9.481, 11.633, 8.629], [2.149, 3.789, 8.877], [-1.835, 7.813, 8.835], [-9.858, 15.456, 8.883], [-5.988, 11.635, 9.127], [-13.725, 15.52, 9.093], [-1.513, 3.73, 9.246], [-11.572, 12.276, 9.453], [-4.077, 7.172, 9.576], [-2.106, 5.898, 10.374], [-11.845, 14.869, 10.334], [-7.44, 7.65, 10.506], [-8.219, 12.349, 10.51], [0.483, 3.456, 10.445], [-4.03, 4.345, 10.502], [-5.281, 9.192, 10.581], [-0.778, 1.37, 10.468], [-9.987, 10.45, 10.69], [-9.163, 14.733, 11.553], [-12.297, 17.888, 11.339], [-14.093, 15.917, 11.491], [-2.026, 3.327, 11.554], [-2.863, 8.521, 11.703], [-11.085, 12.83, 11.739], [-6.109, 11.523, 11.81], [-4.754, 6.48, 11.827], [0.081, 5.393, 11.849], [-8.019, 9.61, 11.992], [2.277, 4.474, 12.686], [-0.749, 7.476, 12.83], [-3.862, 10.589, 12.846], [-10.15, 16.945, 12.654], [-7.091, 13.792, 12.876], [0.248, 2.579, 13.104], [-2.677, 5.485, 13.218], [-5.847, 8.588, 13.263], [-9.018, 11.787, 13.287], [-12.113, 14.933, 13.201], [-6.607, 11.024, 14.315], [-9.69, 14.253, 14.128], [-12.742, 17.405, 13.96], [-0.261, 4.964, 14.322], [-3.398, 7.943, 14.217], [-8.556, 9.074, 14.595], [-11.606, 12.27, 14.465], [-14.675, 15.462, 14.326], [-2.217, 3.011, 14.397], [-5.364, 6.022, 14.528], [-3.936, 10.541, 15.53], [-7.085, 13.708, 15.528], [-10.192, 16.858, 15.327], [2.251, 4.425, 15.408], [-0.817, 7.468, 15.511], [-5.78, 8.714, 15.946], [-8.912, 11.864, 15.939], [-12.005, 14.988, 15.828], [0.395, 2.589, 15.834], [-2.671, 5.628, 15.922], [-8.017, 9.627, 17.081], [-11.156, 12.772, 17.02], [-14.219, 15.848, 16.975], [-1.803, 3.411, 17.06], [-4.896, 6.493, 17.082], [-6.08, 11.562, 17.07], [-9.226, 14.721, 16.981], [-12.282, 17.78, 16.941], [0.123, 5.34, 17.102], [-2.962, 8.421, 17.07], [-7.132, 7.38, 18.209], [-10.271, 10.541, 18.183], [-13.375, 13.642, 18.152], [-0.939, 1.192, 18.192], [-4.024, 4.271, 18.235], [-5.102, 9.407, 18.625], [-8.245, 12.57, 18.595], [-11.349, 15.671, 18.574], [1.087, 3.211, 18.623], [-2.007, 6.299, 18.663], [-7.539, 10.136, 19.616], [-10.693, 13.224, 19.601], [-13.808, 16.236, 19.65], [-1.37, 3.849, 19.677], [-4.463, 6.963, 19.664], [-5.606, 12.063, 19.839], [-8.759, 15.151, 19.817], [-11.87, 18.176, 19.8], [0.563, 5.792, 19.875], [-2.524, 8.891, 19.879], [-7.044, 7.49, 20.857], [-10.157, 10.637, 20.828], [-13.25, 13.729, 20.84], [-0.856, 1.302, 20.889], [-3.942, 4.37, 20.918], [-5.208, 9.345, 21.282], [-8.31, 12.486, 21.256], [-11.388, 15.564, 21.27], [1.001, 3.122, 21.325], [-2.135, 6.229, 21.345], [-6.095, 11.597, 22.391], [-9.163, 14.701, 22.402], [-12.209, 17.781, 22.427], [0.068, 5.328, 22.448], [-3.003, 8.449, 22.445], [-8.037, 9.662, 22.37], [-11.093, 12.762, 22.373], [-14.148, 15.853, 22.513], [-1.848, 3.41, 22.521], [-4.94, 6.519, 22.448], [-3.884, 10.746, 23.541], [-6.93, 13.856, 23.557], [-9.945, 16.871, 23.662], [2.335, 4.496, 23.603], [-0.774, 7.624, 23.636], [-5.896, 8.721, 23.948], [-8.934, 11.825, 23.958], [-11.98, 14.88, 23.986], [0.329, 2.437, 24.158], [-2.839, 5.617, 24.197]]}, "structure_relaxed_in_r2scan": {"lattice_angstrom": [[3.869, 3.869, 0.0], [-15.477, 15.477, 0.0], [3.46, -5.226, 39.347]], "species": ["Rh", "Rh", "Rh", "Rh", "Rh", "Rh", "Rh", "Rh", "Rh", "Rh", "Hf", "Hf", "Hf", "Hf", "Hf", "Rh", "Rh", "Rh", "Rh", "Rh", "Hf", "Hf", "Rh", "Hf", "Rh", "Hf", "Rh", "P", "P", "Hf", "Rh", "P", "P", "P", "Rh", "P", "P", "P", "Al", "Al", "Al", "Al", "Al", "Al", "Al", "Al", "P", "P", "P", "P", "P", "P", "P", "P", "Al", "Al", "Al", "Al", "Al", "Al", "Al", "Al", "P", "P", "P", "P", "P", "P", "P", "P", "Al", "Al", "Al", "Al", "Al", "Al", "Al", "Al", "P", "P", "P", "P", "P", "P", "P", "P", "Al", "Al", "Al", "Al", "Al", "Al", "Al", "Al", "P", "P", "P", "P", "P", "P", "P", "P", "Al", "Al", "Al", "Al", "Al", "Al", "Al", "Al", "P", "P", "P", "P", "P", "P", "P", "P", "Al", "Al", "Al", "Al", "Al", "Al", "Al", "Al", "P", "P", "P", "P", "P", "P", "P", "P", "Al", "Al", "Al", "Al", "Al", "Al", "Al", "Al", "P", "P", "P", "P", "P", "P", "P", "P", "Al", "Al", "Rh", "Al", "Al", "Rh", "Rh", "Al", "Rh", "Al", "Al", "Hf", "Hf", "Rh", "Rh", "Hf", "Rh", "Hf", "Rh", "Al", "Rh", "Rh", "Rh", "Rh", "Rh", "Rh", "Hf", "Hf", "Hf", "Hf", "Hf", "Rh", "Rh", "Rh", "Rh", "Rh", "Rh", "Rh", "Rh", "Rh", "Rh", "Hf", "Hf", "Hf", "Hf", "Hf", "Rh", "Rh", "Rh", "Rh", "Rh", "Hf", "Hf", "Hf", "Hf", "Hf", "Rh", "Rh", "Rh", "Rh", "Rh", "Rh", "Rh", "Rh", "Rh", "Rh", "Hf", "Hf", "Hf", "Hf", "Hf", "Rh", "Rh", "Rh", "Rh", "Rh", "Rh", "Rh", "Rh", "Rh", "Rh", "Hf", "Hf", "Hf", "Hf", "Hf", "Rh", "Rh", "Rh", "Rh", "Rh", "Hf", "Hf", "Hf", "Hf", "Hf", "Rh", "Rh", "Rh", "Rh", "Rh", "Rh", "Rh", "Rh", "Rh", "Rh", "Hf", "Hf", "Hf", "Hf", "Hf"], "cartesian_positions_angstrom": [[-0.584, 7.13, -14.354], [-3.794, 10.314, -14.349], [-9.939, 16.449, -14.35], [-6.821, 13.405, -14.27], [-5.601, 8.12, -14.08], [2.58, 4.154, -14.2], [-2.493, 5.074, -14.119], [-8.84, 11.463, -14.166], [0.713, 2.216, -14.147], [-11.864, 14.514, -14.13], [-11.306, 12.097, -13.201], [-5.014, 5.687, -13.18], [-8.168, 8.898, -13.113], [-14.352, 15.136, -13.18], [-1.481, 2.688, -12.875], [0.126, 5.008, -12.683], [-9.4, 14.131, -12.713], [-12.288, 16.892, -12.679], [-5.804, 10.16, -12.434], [-3.49, 8.689, -12.34], [-2.127, 6.568, -12.035], [-7.495, 12.131, -12.004], [-3.588, 3.845, -11.712], [1.644, 3.228, -11.704], [-9.6, 16.637, -11.421], [-11.654, 14.701, -11.327], [-9.861, 10.434, -11.347], [-9.878, 12.701, -10.896], [-8.236, 14.813, -10.737], [-5.755, 7.803, -11.02], [-4.708, 11.885, -10.629], [-0.223, 1.799, -10.435], [-7.293, 9.937, -10.489], [-3.724, 9.748, -10.286], [-14.316, 15.342, -10.634], [-0.065, 5.773, -10.412], [-11.899, 17.361, -10.326], [-3.956, 5.729, -10.308], [-9.816, 17.317, -9.034], [-9.483, 9.776, -9.041], [1.821, 5.796, -8.937], [-1.976, 5.747, -8.954], [-5.63, 9.81, -8.817], [-13.774, 17.362, -8.874], [-1.89, 9.575, -8.778], [-9.391, 13.648, -8.834], [-5.768, 7.764, -7.558], [1.874, 3.855, -7.545], [-13.581, 15.398, -7.563], [-1.961, 3.845, -7.549], [-5.756, 11.749, -7.528], [-9.591, 11.642, -7.543], [-1.927, 7.64, -7.495], [-9.689, 15.524, -7.483], [-7.701, 7.756, -6.16], [-7.701, 11.611, -6.143], [0.011, 7.729, -6.147], [-3.862, 7.732, -6.147], [-0.037, -0.015, -6.178], [-0.027, 3.869, -6.16], [-11.566, 11.622, -6.163], [-11.654, 15.476, -6.154], [-7.738, 9.673, -4.788], [-7.738, 13.542, -4.788], [-3.869, 5.804, -4.788], [-3.869, 9.673, -4.788], [0.0, 1.935, -4.788], [0.0, 5.804, -4.788], [-11.608, 13.542, -4.788], [-11.608, 17.412, -4.788], [-5.804, 5.804, -3.42], [-5.804, 9.673, -3.42], [1.935, 5.804, -3.42], [-1.935, 5.804, -3.42], [-9.673, 17.412, -3.42], [1.935, 1.935, -3.42], [-5.804, 13.542, -3.42], [-9.673, 13.542, -3.42], [-5.804, 7.738, -2.052], [-5.804, 11.608, -2.052], [-1.935, 3.869, -2.052], [-1.935, 7.738, -2.052], [-13.542, 15.477, -2.052], [1.935, 3.869, -2.052], [-9.673, 11.608, -2.052], [-9.673, 15.477, -2.052], [0.0, 7.738, -0.684], [-3.869, 7.738, -0.684], [0.0, 0.0, -0.684], [0.0, 3.869, -0.684], [-11.608, 11.608, -0.684], [-11.608, 15.477, -0.684], [-7.738, 7.738, -0.684], [-7.738, 11.608, -0.684], [-3.869, 5.804, 0.684], [-3.869, 9.673, 0.684], [0.0, 1.935, 0.684], [0.0, 5.804, 0.684], [-11.608, 13.542, 0.684], [-11.608, 17.412, 0.684], [-7.738, 9.673, 0.684], [-7.738, 13.542, 0.684], [1.935, 5.804, 2.052], [-1.935, 5.804, 2.052], [-9.673, 17.412, 2.052], [1.935, 1.935, 2.052], [-5.804, 13.542, 2.052], [-9.673, 13.542, 2.052], [-5.804, 5.804, 2.052], [-5.804, 9.673, 2.052], [-1.935, 3.869, 3.42], [-1.935, 7.738, 3.42], [-13.542, 15.477, 3.42], [1.935, 3.869, 3.42], [-9.673, 11.608, 3.42], [-9.673, 15.477, 3.42], [-5.804, 7.738, 3.42], [-5.804, 11.608, 3.42], [0.0, 0.0, 4.788], [0.0, 3.869, 4.788], [-11.608, 11.608, 4.788], [-11.608, 15.477, 4.788], [-7.738, 7.738, 4.788], [-7.738, 11.608, 4.788], [-3.869, 3.869, 4.788], [-3.869, 7.738, 4.788], [0.028, 1.943, 6.185], [0.042, 5.794, 6.204], [-11.712, 13.558, 6.169], [-11.615, 17.404, 6.133], [-7.768, 9.671, 6.109], [-7.709, 13.551, 6.14], [-3.771, 5.788, 6.198], [-3.932, 9.681, 6.142], [-1.945, 9.649, 7.378], [-9.699, 13.648, 7.397], [-5.781, 13.45, 7.529], [-5.887, 9.828, 7.512], [-13.494, 17.355, 7.559], [-1.884, 1.906, 7.602], [-1.814, 5.706, 7.678], [-13.664, 13.627, 7.639], [-6.024, 7.784, 8.619], [-9.505, 11.655, 8.633], [2.199, 3.783, 8.898], [-1.788, 7.824, 8.838], [-9.888, 15.477, 8.887], [-6.007, 11.619, 9.091], [-13.697, 15.521, 9.095], [-1.495, 3.722, 9.201], [-11.588, 12.285, 9.45], [-4.01, 7.18, 9.577], [-2.038, 5.867, 10.309], [-11.826, 14.854, 10.335], [-7.417, 7.573, 10.513], [-8.222, 12.383, 10.504], [0.465, 3.538, 10.42], [-4.015, 4.392, 10.517], [-5.246, 9.184, 10.555], [-0.731, 1.401, 10.486], [-10.038, 10.471, 10.721], [-9.138, 14.748, 11.576], [-12.305, 17.887, 11.355], [-14.091, 15.878, 11.475], [-2.012, 3.358, 11.553], [-2.841, 8.56, 11.728], [-11.051, 12.846, 11.746], [-6.126, 11.504, 11.765], [-4.771, 6.533, 11.818], [0.101, 5.436, 11.87], [-8.043, 9.582, 11.954], [2.267, 4.514, 12.697], [-0.725, 7.511, 12.852], [-3.891, 10.603, 12.882], [-10.173, 16.926, 12.716], [-7.062, 13.762, 12.919], [0.262, 2.596, 13.105], [-2.668, 5.512, 13.2], [-5.851, 8.598, 13.265], [-9.01, 11.786, 13.277], [-12.129, 14.924, 13.213], [-6.572, 11.05, 14.289], [-9.679, 14.245, 14.145], [-12.75, 17.412, 13.984], [-0.247, 4.994, 14.301], [-3.382, 7.968, 14.227], [-8.533, 9.108, 14.579], [-11.609, 12.271, 14.457], [-14.67, 15.455, 14.322], [-2.203, 3.034, 14.401], [-5.357, 6.048, 14.51], [-3.934, 10.55, 15.548], [-7.088, 13.697, 15.549], [-10.201, 16.846, 15.371], [2.256, 4.438, 15.424], [-0.811, 7.478, 15.528], [-5.784, 8.724, 15.917], [-8.92, 11.854, 15.907], [-12.013, 14.97, 15.818], [0.414, 2.578, 15.808], [-2.682, 5.638, 15.881], [-8.04, 9.608, 17.087], [-11.174, 12.745, 17.024], [-14.239, 15.824, 16.98], [-1.809, 3.406, 17.051], [-4.914, 6.483, 17.085], [-6.1, 11.545, 17.07], [-9.24, 14.689, 16.994], [-12.298, 17.76, 16.957], [0.11, 5.326, 17.081], [-2.978, 8.417, 17.071], [-7.156, 7.365, 18.228], [-10.294, 10.509, 18.207], [-13.393, 13.606, 18.178], [-0.971, 1.171, 18.205], [-4.048, 4.248, 18.242], [-5.121, 9.392, 18.61], [-8.264, 12.544, 18.583], [-11.375, 15.641, 18.565], [1.059, 3.184, 18.606], [-2.03, 6.277, 18.639], [-7.567, 10.104, 19.609], [-10.705, 13.194, 19.593], [-13.819, 16.207, 19.627], [-1.397, 3.821, 19.664], [-4.484, 6.944, 19.647], [-5.633, 12.024, 19.831], [-8.776, 15.124, 19.827], [-11.884, 18.148, 19.813], [0.529, 5.761, 19.857], [-2.544, 8.868, 19.872], [-7.064, 7.475, 20.862], [-10.163, 10.613, 20.84], [-13.274, 13.703, 20.854], [-0.894, 1.268, 20.883], [-3.963, 4.336, 20.91], [-5.223, 9.318, 21.252], [-8.331, 12.475, 21.231], [-11.41, 15.535, 21.247], [0.962, 3.085, 21.293], [-2.167, 6.208, 21.308], [-6.109, 11.581, 22.364], [-9.156, 14.708, 22.396], [-12.245, 17.753, 22.416], [0.03, 5.29, 22.42], [-2.996, 8.451, 22.429], [-8.038, 9.659, 22.375], [-11.078, 12.771, 22.373], [-14.183, 15.82, 22.481], [-1.87, 3.373, 22.495], [-4.937, 6.522, 22.435], [-3.885, 10.755, 23.542], [-6.906, 13.865, 23.546], [-9.953, 16.884, 23.674], [2.329, 4.509, 23.58], [-0.735, 7.645, 23.614], [-5.888, 8.736, 23.93], [-8.911, 11.841, 23.96], [-11.984, 14.89, 23.963], [0.367, 2.432, 24.131], [-2.819, 5.631, 24.156]]}}, {"contact_face": "(100)", "contact_strains_percent": [3.6, -6.2], "area_angstrom2": 89.8, "formula": "Al48Hf37P54Rh63", "electron_barrier_eV": 0.6, "hole_barrier_eV": 1.66, "interface_energy_J_per_m2": 0.91, "rough_electron_barriers_at_the_semiconductors_upper_and_lower_faces_from_the_field_in_its_middle_eV": [0.85, 0.35], "depth_of_the_deepest_atom_whose_bonding_differs_from_the_bulks_angstrom": 4.1, "k_mesh": [4, 4, 1], "largest_force_eV_per_angstrom": 0.034, "relaxation_settled": true, "thickest_mixed_layer_angstrom": 1.5, "contact_atoms": 100, "contact_atoms_over_3.6_angstrom_from_the_semiconductors": 65, "structure_from_the_learned_potential": {"lattice_angstrom": [[3.869, 7.738, 0.0], [-7.738, 7.738, 0.0], [-2.145, -1.998, 40.396]], "species": ["Rh", "Rh", "Hf", "Hf", "Rh", "Rh", "Rh", "Rh", "Hf", "Hf", "Rh", "Rh", "Rh", "Rh", "Hf", "Hf", "Hf", "Hf", "Rh", "Rh", "P", "P", "Rh", "P", "P", "P", "P", "Rh", "Rh", "Hf", "Al", "Al", "Al", "Al", "Al", "Al", "P", "P", "P", "P", "P", "P", "Al", "Al", "Al", "Al", "Al", "Al", "P", "P", "P", "P", "P", "P", "Al", "Al", "Al", "Al", "Al", "Al", "P", "P", "P", "P", "P", "P", "Al", "Al", "Al", "Al", "Al", "Al", "P", "P", "P", "P", "P", "P", "Al", "Al", "Al", "Al", "Al", "Al", "P", "P", "P", "P", "P", "P", "Al", "Al", "Al", "Al", "Al", "Al", "P", "P", "P", "P", "P", "P", "Al", "Al", "Al", "Al", "Al", "Al", "P", "P", "P", "P", "P", "P", "Al", "Al", "Al", "Al", "Al", "Al", "Rh", "P", "P", "P", "P", "Rh", "Rh", "P", "P", "Rh", "Hf", "Hf", "Rh", "Rh", "Hf", "Hf", "Rh", "Rh", "Rh", "Hf", "Rh", "Hf", "Rh", "Rh", "Rh", "Rh", "Hf", "Hf", "Rh", "Rh", "Hf", "Hf", "Rh", "Rh", "Rh", "Rh", "Hf", "Hf", "Rh", "Rh", "Rh", "Rh", "Hf", "Hf", "Rh", "Rh", "Rh", "Rh", "Hf", "Hf", "Rh", "Rh", "Hf", "Hf", "Rh", "Rh", "Rh", "Rh", "Hf", "Hf", "Rh", "Rh", "Hf", "Hf", "Rh", "Rh", "Rh", "Rh", "Hf", "Hf", "Rh", "Rh", "Rh", "Rh", "Hf", "Hf", "Rh", "Rh", "Rh", "Rh", "Hf", "Hf"], "cartesian_positions_angstrom": [[-1.869, 7.01, -14.477], [0.028, 10.942, -14.291], [-4.851, 10.551, -14.328], [-2.852, 14.309, -14.277], [2.416, 7.555, -14.143], [0.442, 3.643, -14.07], [-2.608, 9.433, -13.412], [-4.222, 5.96, -13.217], [-1.871, 4.738, -13.11], [-0.045, 8.611, -13.124], [-6.819, 8.894, -12.966], [-4.54, 12.711, -12.761], [-1.478, 2.232, -12.594], [0.453, 6.116, -12.424], [-1.816, 11.713, -12.424], [-4.474, 8.252, -11.952], [1.198, 3.453, -11.508], [2.603, 7.371, -11.553], [-6.373, 6.516, -11.366], [-2.198, 6.659, -11.215], [-1.978, 9.032, -11.13], [1.114, 9.606, -10.807], [-3.768, 10.553, -10.729], [-4.133, 5.471, -10.635], [-6.992, 8.732, -10.501], [-4.138, 12.847, -10.368], [-0.018, 5.4, -10.251], [-1.748, 3.868, -10.147], [-0.716, 10.823, -10.17], [-0.151, 7.846, -9.584], [-5.881, 5.801, -8.99], [-1.116, 1.767, -9.064], [-5.315, 9.658, -8.954], [-2.387, 5.865, -8.874], [1.911, 5.638, -8.833], [-2.491, 9.802, -8.739], [1.918, 7.733, -7.627], [-1.929, 3.825, -7.609], [-1.934, 11.696, -7.482], [-5.762, 7.719, -7.563], [-1.94, 7.787, -7.52], [-5.851, 11.492, -7.465], [0.042, -0.0, -6.16], [-0.049, 3.872, -6.158], [0.024, 7.749, -6.112], [0.031, 11.595, -6.183], [-3.913, 7.729, -6.111], [-3.894, 11.614, -6.134], [0.0, 1.935, -4.788], [0.0, 5.804, -4.788], [0.0, 9.673, -4.788], [-3.869, 5.804, -4.788], [-3.869, 9.673, -4.788], [-3.869, 13.542, -4.788], [-5.804, 5.804, -3.42], [-5.804, 9.673, -3.42], [1.935, 5.804, -3.42], [1.935, 9.673, -3.42], [-1.935, 5.804, -3.42], [-1.935, 9.673, -3.42], [-5.804, 7.738, -2.052], [-5.804, 11.608, -2.052], [1.935, 7.738, -2.052], [-1.935, 3.869, -2.052], [-1.935, 7.738, -2.052], [-1.935, 11.608, -2.052], [0.0, 11.608, -0.684], [-3.869, 7.738, -0.684], [-3.869, 11.608, -0.684], [0.0, 0.0, -0.684], [0.0, 3.869, -0.684], [0.0, 7.738, -0.684], [-3.869, 5.804, 0.684], [-3.869, 9.673, 0.684], [-3.869, 13.542, 0.684], [0.0, 1.935, 0.684], [0.0, 5.804, 0.684], [0.0, 9.673, 0.684], [1.935, 9.673, 2.052], [-1.935, 5.804, 2.052], [-1.935, 9.673, 2.052], [-1.935, 13.542, 2.052], [-5.804, 9.673, 2.052], [1.935, 5.804, 2.052], [-1.935, 3.869, 3.42], [-1.935, 7.738, 3.42], [-1.935, 11.608, 3.42], [-5.804, 7.738, 3.42], [-5.804, 11.608, 3.42], [1.935, 7.738, 3.42], [0.0, 0.0, 4.788], [0.0, 3.869, 4.788], [0.0, 7.738, 4.788], [-3.869, 3.869, 4.788], [-3.869, 7.738, 4.788], [-3.869, 11.608, 4.788], [-0.019, 1.937, 6.158], [-0.01, 5.814, 6.174], [0.023, 9.675, 6.204], [-3.849, 5.789, 6.165], [-3.847, 9.666, 6.158], [-3.9, 13.549, 6.125], [-5.832, 5.814, 7.447], [-5.802, 9.698, 7.475], [1.936, 5.882, 7.526], [-1.929, 9.625, 7.553], [-1.927, 5.74, 7.567], [-1.907, 1.941, 7.602], [1.941, 3.915, 8.807], [-5.912, 7.73, 8.811], [-1.978, 11.652, 8.855], [-1.976, 7.667, 8.939], [1.977, 7.759, 9.006], [-1.818, 3.851, 9.049], [-4.016, 7.684, 10.172], [-0.01, 11.498, 10.191], [-3.925, 11.65, 10.237], [-0.008, 7.608, 10.283], [0.211, 3.637, 10.424], [0.061, 0.126, 10.442], [-5.369, 5.75, 11.105], [-0.607, 9.58, 11.449], [-4.361, 9.717, 11.597], [-3.852, 13.583, 11.822], [0.282, 5.93, 11.974], [0.941, 1.882, 12.01], [2.029, 4.365, 12.196], [-3.621, 5.039, 12.244], [-1.215, 1.353, 12.62], [0.906, 10.7, 12.913], [-2.235, 10.884, 13.056], [-4.121, 7.499, 13.131], [-1.736, 5.86, 13.194], [2.23, 6.895, 13.248], [-0.16, 8.143, 13.596], [-0.306, 3.633, 13.73], [-2.636, 13.71, 13.784], [-4.806, 9.934, 13.993], [-4.132, 5.021, 14.472], [-7.045, 8.399, 14.661], [-2.311, 8.84, 14.821], [-4.972, 12.442, 14.803], [2.09, 9.281, 14.966], [0.352, 5.767, 15.068], [-2.601, 11.416, 15.665], [-4.692, 7.422, 15.679], [-0.088, 10.522, 15.791], [-2.164, 6.402, 15.862], [0.867, 3.026, 16.001], [2.637, 6.941, 16.172], [-2.739, 13.744, 16.794], [-4.516, 9.813, 16.724], [0.079, 8.024, 16.654], [-1.599, 4.003, 16.787], [-2.277, 8.921, 17.624], [-4.207, 5.041, 17.314], [0.639, 5.472, 17.628], [-1.319, 1.496, 17.62], [-4.632, 12.211, 17.755], [-6.556, 8.41, 17.728], [-1.824, 6.335, 18.589], [0.283, 10.403, 18.51], [-4.249, 7.296, 18.728], [-2.208, 11.238, 18.785], [2.479, 6.974, 18.983], [0.678, 3.138, 18.844], [-2.751, 13.741, 19.627], [-4.596, 9.837, 19.54], [0.022, 8.01, 19.471], [-1.616, 3.983, 19.656], [-2.217, 8.842, 20.462], [-4.056, 4.985, 20.183], [-5.065, 12.349, 20.419], [-7.035, 8.54, 20.406], [0.234, 5.618, 20.582], [2.053, 9.316, 20.616], [-4.734, 7.398, 21.366], [-2.64, 11.429, 21.442], [-2.224, 6.528, 21.606], [-0.211, 10.47, 21.572], [2.601, 6.898, 21.765], [0.806, 3.068, 21.751], [-2.818, 13.781, 22.509], [-4.521, 9.802, 22.337], [0.099, 7.937, 22.35], [-1.702, 4.037, 22.455], [-2.268, 8.97, 23.278], [-4.265, 5.047, 23.028], [0.64, 5.427, 23.237], [-1.29, 1.497, 23.254], [-4.675, 12.172, 23.44], [-6.538, 8.45, 23.428], [-1.782, 6.408, 24.285], [0.262, 10.38, 24.238], [-4.236, 7.308, 24.356], [-2.23, 11.279, 24.491], [2.521, 6.96, 24.634], [0.687, 3.132, 24.618], [-2.721, 13.787, 25.328], [-4.576, 9.824, 25.225], [0.145, 7.973, 25.139], [-1.646, 4.026, 25.255]]}, "structure_relaxed_in_r2scan": {"lattice_angstrom": [[3.869, 7.738, 0.0], [-7.738, 7.738, 0.0], [-2.209, -2.043, 40.386]], "species": ["Rh", "Rh", "Hf", "Hf", "Rh", "Rh", "Rh", "Rh", "Hf", "Hf", "Rh", "Rh", "Rh", "Rh", "Hf", "Hf", "Hf", "Hf", "Rh", "Rh", "P", "P", "Rh", "P", "P", "P", "P", "Rh", "Rh", "Hf", "Al", "Al", "Al", "Al", "Al", "Al", "P", "P", "P", "P", "P", "P", "Al", "Al", "Al", "Al", "Al", "Al", "P", "P", "P", "P", "P", "P", "Al", "Al", "Al", "Al", "Al", "Al", "P", "P", "P", "P", "P", "P", "Al", "Al", "Al", "Al", "Al", "Al", "P", "P", "P", "P", "P", "P", "Al", "Al", "Al", "Al", "Al", "Al", "P", "P", "P", "P", "P", "P", "Al", "Al", "Al", "Al", "Al", "Al", "P", "P", "P", "P", "P", "P", "Al", "Al", "Al", "Al", "Al", "Al", "P", "P", "P", "P", "P", "P", "Al", "Al", "Al", "Al", "Al", "Al", "Rh", "P", "P", "P", "P", "Rh", "Rh", "P", "P", "Rh", "Hf", "Hf", "Rh", "Rh", "Hf", "Hf", "Rh", "Rh", "Rh", "Hf", "Rh", "Hf", "Rh", "Rh", "Rh", "Rh", "Hf", "Hf", "Rh", "Rh", "Hf", "Hf", "Rh", "Rh", "Rh", "Rh", "Hf", "Hf", "Rh", "Rh", "Rh", "Rh", "Hf", "Hf", "Rh", "Rh", "Rh", "Rh", "Hf", "Hf", "Rh", "Rh", "Hf", "Hf", "Rh", "Rh", "Rh", "Rh", "Hf", "Hf", "Rh", "Rh", "Hf", "Hf", "Rh", "Rh", "Rh", "Rh", "Hf", "Hf", "Rh", "Rh", "Rh", "Rh", "Hf", "Hf", "Rh", "Rh", "Rh", "Rh", "Hf", "Hf"], "cartesian_positions_angstrom": [[-1.859, 7.026, -14.555], [0.058, 10.951, -14.333], [-4.793, 10.547, -14.324], [-2.8, 14.345, -14.276], [2.468, 7.586, -14.125], [0.537, 3.691, -14.04], [-2.584, 9.436, -13.401], [-4.202, 5.932, -13.282], [-1.817, 4.769, -13.157], [-0.028, 8.627, -13.151], [-6.804, 8.895, -12.927], [-4.548, 12.778, -12.81], [-1.445, 2.29, -12.577], [0.52, 6.126, -12.418], [-1.829, 11.736, -12.389], [-4.423, 8.226, -11.965], [1.186, 3.459, -11.464], [2.64, 7.403, -11.514], [-6.351, 6.508, -11.378], [-2.21, 6.584, -11.22], [-1.942, 9.004, -11.141], [1.101, 9.571, -10.853], [-3.765, 10.501, -10.692], [-4.196, 5.506, -10.636], [-6.962, 8.736, -10.486], [-4.118, 12.822, -10.399], [-0.091, 5.4, -10.283], [-1.737, 3.798, -10.118], [-0.635, 10.855, -10.178], [-0.148, 7.844, -9.65], [-5.887, 5.787, -8.957], [-1.162, 1.694, -9.074], [-5.308, 9.643, -8.939], [-2.4, 5.844, -8.868], [1.878, 5.635, -8.874], [-2.404, 9.806, -8.766], [1.918, 7.702, -7.594], [-1.926, 3.812, -7.627], [-1.948, 11.694, -7.449], [-5.781, 7.727, -7.544], [-1.961, 7.777, -7.539], [-5.848, 11.497, -7.484], [0.029, 0.001, -6.154], [-0.051, 3.873, -6.18], [0.0, 7.75, -6.131], [0.036, 11.593, -6.196], [-3.919, 7.725, -6.12], [-3.904, 11.617, -6.134], [0.0, 1.935, -4.788], [0.0, 5.804, -4.788], [0.0, 9.673, -4.788], [-3.869, 5.804, -4.788], [-3.869, 9.673, -4.788], [-3.869, 13.542, -4.788], [-5.804, 5.804, -3.42], [-5.804, 9.673, -3.42], [1.935, 5.804, -3.42], [1.935, 9.673, -3.42], [-1.935, 5.804, -3.42], [-1.935, 9.673, -3.42], [-5.804, 7.738, -2.052], [-5.804, 11.608, -2.052], [1.935, 7.738, -2.052], [-1.935, 3.869, -2.052], [-1.935, 7.738, -2.052], [-1.935, 11.608, -2.052], [0.0, 11.608, -0.684], [-3.869, 7.738, -0.684], [-3.869, 11.608, -0.684], [0.0, 0.0, -0.684], [0.0, 3.869, -0.684], [0.0, 7.738, -0.684], [-3.869, 5.804, 0.684], [-3.869, 9.673, 0.684], [-3.869, 13.542, 0.684], [0.0, 1.935, 0.684], [0.0, 5.804, 0.684], [0.0, 9.673, 0.684], [1.935, 9.673, 2.052], [-1.935, 5.804, 2.052], [-1.935, 9.673, 2.052], [-1.935, 13.542, 2.052], [-5.804, 9.673, 2.052], [1.935, 5.804, 2.052], [-1.935, 3.869, 3.42], [-1.935, 7.738, 3.42], [-1.935, 11.608, 3.42], [-5.804, 7.738, 3.42], [-5.804, 11.608, 3.42], [1.935, 7.738, 3.42], [0.0, 0.0, 4.788], [0.0, 3.869, 4.788], [0.0, 7.738, 4.788], [-3.869, 3.869, 4.788], [-3.869, 7.738, 4.788], [-3.869, 11.608, 4.788], [-0.032, 1.941, 6.144], [-0.01, 5.816, 6.168], [0.011, 9.673, 6.204], [-3.85, 5.791, 6.156], [-3.851, 9.669, 6.151], [-3.913, 13.548, 6.116], [-5.841, 5.824, 7.434], [-5.814, 9.71, 7.466], [1.929, 5.872, 7.541], [-1.944, 9.626, 7.566], [-1.928, 5.752, 7.569], [-1.914, 1.932, 7.604], [1.921, 3.906, 8.814], [-5.912, 7.75, 8.767], [-2.002, 11.669, 8.836], [-1.988, 7.67, 8.963], [1.994, 7.752, 9.013], [-1.814, 3.85, 9.023], [-4.055, 7.598, 10.174], [-0.016, 11.509, 10.137], [-3.935, 11.624, 10.245], [0.002, 7.597, 10.283], [0.199, 3.663, 10.456], [0.096, 0.115, 10.454], [-5.39, 5.633, 11.165], [-0.606, 9.623, 11.405], [-4.465, 9.675, 11.58], [-3.825, 13.546, 11.856], [0.292, 5.891, 11.955], [0.916, 1.886, 12.026], [2.075, 4.341, 12.267], [-3.564, 5.003, 12.228], [-1.214, 1.336, 12.668], [0.908, 10.683, 12.947], [-2.232, 10.935, 13.045], [-4.117, 7.466, 13.121], [-1.72, 5.83, 13.217], [2.226, 6.888, 13.255], [-0.188, 8.147, 13.506], [-0.317, 3.622, 13.816], [-2.612, 13.706, 13.848], [-4.795, 9.908, 13.978], [-4.068, 5.032, 14.473], [-7.038, 8.395, 14.695], [-2.287, 8.84, 14.825], [-4.918, 12.435, 14.832], [2.038, 9.206, 14.962], [0.408, 5.789, 15.045], [-2.554, 11.428, 15.683], [-4.681, 7.42, 15.667], [-0.103, 10.494, 15.788], [-2.136, 6.405, 15.865], [0.912, 3.033, 16.054], [2.671, 6.929, 16.221], [-2.721, 13.768, 16.852], [-4.446, 9.807, 16.706], [0.108, 7.996, 16.626], [-1.579, 3.986, 16.788], [-2.212, 8.929, 17.619], [-4.188, 5.049, 17.302], [0.648, 5.445, 17.621], [-1.294, 1.508, 17.623], [-4.623, 12.203, 17.787], [-6.53, 8.438, 17.762], [-1.826, 6.309, 18.546], [0.29, 10.404, 18.485], [-4.218, 7.32, 18.737], [-2.203, 11.237, 18.766], [2.478, 6.977, 19.004], [0.671, 3.142, 18.894], [-2.733, 13.742, 19.635], [-4.6, 9.848, 19.536], [0.015, 8.012, 19.43], [-1.604, 3.98, 19.679], [-2.219, 8.83, 20.414], [-4.04, 4.981, 20.159], [-5.055, 12.359, 20.434], [-7.024, 8.518, 20.433], [0.258, 5.628, 20.595], [2.071, 9.311, 20.62], [-4.705, 7.387, 21.366], [-2.629, 11.428, 21.409], [-2.202, 6.534, 21.579], [-0.219, 10.451, 21.555], [2.636, 6.902, 21.798], [0.804, 3.064, 21.77], [-2.808, 13.77, 22.529], [-4.515, 9.796, 22.313], [0.137, 7.93, 22.337], [-1.717, 4.033, 22.437], [-2.253, 8.954, 23.21], [-4.261, 5.047, 23.013], [0.628, 5.407, 23.248], [-1.292, 1.508, 23.274], [-4.704, 12.163, 23.443], [-6.542, 8.453, 23.433], [-1.785, 6.402, 24.224], [0.23, 10.354, 24.205], [-4.227, 7.326, 24.36], [-2.259, 11.237, 24.448], [2.511, 6.959, 24.644], [0.646, 3.119, 24.643], [-2.73, 13.765, 25.297], [-4.587, 9.823, 25.2], [0.14, 7.96, 25.129], [-1.679, 4.035, 25.236]]}}], "notes_on_the_results": {"notes": ["in cell 3 the two interfaces together are rich in the semiconductor's anions, as the search could choose among a face's endings and add atoms; a real contact with fewer to draw on could have another barrier", "in all of its cells the two crystals have mixed, so the interface isn't abrupt: the barrier there is that of the mixed layer found, and not of the contact's own crystal and face, and the interface energy includes the heat of that reaction, as far as this thin cell and short search let it go", "the search could add or remove atoms at the chemical potentials given, as if from a reservoir, and the interface energy includes what that gained; had the two crystals been their only source, with pure elements left over, the same cells would give 1.29 J/m², or less if those elements reacted in turn"]}, "run_times": ["structure search with the learned potential PET-MAD, 3 runs (174 to 261 atoms): 876 to 1,066 s each on 16 vCPUs (AMD EPYC).", "r²SCAN relaxation in our DFT code, 2 runs (174 to 202 atoms): 429 to 537 s each on 16 vCPUs (AMD EPYC).", "r²SCAN single point in our DFT code (174 atoms): 1,112 s on 16 vCPUs (AMD EPYC).", "r²SCAN relaxation in our DFT code (261 atoms): 383 s on 60 vCPUs (AMD EPYC).", "r²SCAN single point in our DFT code, 2 runs (202 to 261 atoms): 270 to 330 s each on 60 vCPUs (AMD EPYC)."]}